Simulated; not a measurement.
{"formula": "Sb2S6O21", "space_group": "P-1", "property": "relaxed structure and formation energy", "method": {"name": "r²SCAN+rVV10", "program": "dft", "known_error": "On layered crystals in our tests, it missed measured formation enthalpies by 0.08 eV per atom and volumes by 1.9% on average. Its competing phases and elements may have used any of our builds. Put on one zero, their energies agreed within 0.13 meV per atom in nine of ten, but about one magnetic run in fifty ended in another state."}, "notes": ["A learned potential took the relaxation's first steps, and DFT finished it. No distortion of lower symmetry was looked for, except any that an order of spins or orbitals brings, so the crystal may be unstable against one.", "The values with spin–orbit coupling rest on a further run, with no atom moved. All the others leave it out.", "The hull is built from a list of measured and predicted phases of these elements, in the same method. Most of those were relaxed by a learned potential and then loosely by DFT, which in a few left the potential's cell as it was.", "A label such as Sb1 counts that element's sites, in the structure's order.", "The formation energy is relative to rhombohedral Sb, orthorhombic S₈ and O₂ molecules.", "Our list of phases has no other structure of this formula, so none was compared.", "The gap in r²SCAN+rVV10 is typically 20 to 30% too narrow, by our tests.", "With spin–orbit coupling a gap in r²SCAN+rVV10 is usually too narrow, so it needn't be nearer the real one than the gap without."], "caution": "Some of these results are doubtful; see the notes after them.", "structure": {"cell": {"a": 6.625, "b": 9.602, "c": 12.172, "alpha": 87.78, "beta": 83.79, "gamma": 83.77}, "sites": [["Sb", "2i", 0.211, 0.4079, 0.2856], ["Sb", "2i", 0.2356, 0.0819, 0.7436], ["S", "2i", 0.0878, 0.3231, 0.9243], ["S", "2i", 0.1097, 0.7005, 0.4563], ["S", "2i", 0.2863, 0.0247, 0.2078], ["S", "2i", 0.3464, 0.4357, 0.7556], ["S", "2i", 0.4301, 0.8091, 0.9096], ["S", "2i", 0.4722, 0.7721, 0.5469], ["O", "2i", 0.0026, 0.2937, 0.4357], ["O", "2i", 0.0548, 0.3405, 0.0404], ["O", "2i", 0.0667, 0.6255, 0.1454], ["O", "2i", 0.0818, 0.8239, 0.3876], ["O", "2i", 0.0891, 0.5694, 0.4009], ["O", "2i", 0.1129, 0.9655, 0.176], ["O", "2i", 0.1753, 0.1752, 0.8983], ["O", "2i", 0.2331, 0.5619, 0.7216], ["O", "2i", 0.2485, 0.1334, 0.2879], ["O", "2i", 0.272, 0.8993, 0.8556], ["O", "2i", 0.287, 0.4109, 0.8865], ["O", "2i", 0.299, 0.311, 0.7024], ["O", "2i", 0.3269, 0.8427, 0.6272], ["O", "2i", 0.3511, 0.6753, 0.4738], ["O", "2i", 0.3797, 0.7828, 0.0238], ["O", "2i", 0.3799, 0.092, 0.0929], ["O", "2i", 0.4093, 0.1442, 0.5287], ["O", "2i", 0.4009, 0.3499, 0.4057], ["O", "2i", 0.4305, 0.562, 0.2495], ["O", "2i", 0.448, 0.9139, 0.2375], ["O", "2i", 0.4889, 0.311, 0.1562]], "relaxed_in": "r²SCAN+rVV10", "before_relaxation": {"source": "a measured one from the Crystallography Open Database", "space_group": "P-1", "cell": {"a": 6.644, "b": 9.678, "c": 12.39, "alpha": 87.31, "beta": 83.12, "gamma": 82.29}, "sites": [["Sb", "2i", 0.2225, 0.4083, 0.2887], ["Sb", "2i", 0.239, 0.0861, 0.743], ["S", "2i", 0.0852, 0.3212, 0.9228], ["S", "2i", 0.1095, 0.699, 0.4579], ["S", "2i", 0.2865, 0.0281, 0.2109], ["S", "2i", 0.3395, 0.436, 0.7578], ["S", "2i", 0.4306, 0.8128, 0.9067], ["S", "2i", 0.4622, 0.7744, 0.5456], ["O", "2i", 0.0059, 0.2997, 0.4368], ["O", "2i", 0.056, 0.3348, 0.0368], ["O", "2i", 0.0696, 0.6226, 0.1432], ["O", "2i", 0.075, 0.8218, 0.3924], ["O", "2i", 0.1002, 0.5707, 0.4017], ["O", "2i", 0.1141, 0.9718, 0.1829], ["O", "2i", 0.1721, 0.174, 0.8944], ["O", "2i", 0.2192, 0.5618, 0.7285], ["O", "2i", 0.2524, 0.1361, 0.2883], ["O", "2i", 0.2781, 0.9005, 0.8485], ["O", "2i", 0.2837, 0.4044, 0.8853], ["O", "2i", 0.2986, 0.3144, 0.7032], ["O", "2i", 0.3141, 0.8494, 0.6202], ["O", "2i", 0.348, 0.6769, 0.4759], ["O", "2i", 0.3735, 0.7924, 0.0185], ["O", "2i", 0.3803, 0.0919, 0.0972], ["O", "2i", 0.4153, 0.1491, 0.5292], ["O", "2i", 0.4154, 0.3449, 0.4017], ["O", "2i", 0.4402, 0.5586, 0.2483], ["O", "2i", 0.4479, 0.9154, 0.2393], ["O", "2i", 0.4866, 0.3102, 0.1531]]}}, "values": {"formation_energy_eV_per_atom": -1.335, "energy_above_hull_meV_per_atom": 0, "cohesive_energy_eV_per_atom": 4.23, "band_gap_eV": 4.99, "gap_is_direct": false, "least_direct_gap_eV": 5.07, "density_g_per_cm3": 3.35, "volume_Å3_per_atom": 13.19, "magnetic_order": "none", "formation_energy_with_spin_orbit_eV_per_atom": -1.331, "band_gap_with_spin_orbit_eV": 4.83, "least_direct_gap_with_spin_orbit_eV": 4.89, "dimensions_of_bonding": 2, "is_polar": false, "nearest_neighbours_Å": {"S–O": 1.41, "Sb–O": 2.05}, "neighbours": {"Sb1 and Sb2": "8 O at 2.05 to 2.94 Å [more O from 3.37 Å]", "S1, S2, S3, S4, S5 and S6": "4 O at 1.41 to 1.66 Å", "O1, O6, O9 and O13": "1 S at 1.43 to 1.44 Å and 1 Sb at 2.46 to 2.72 Å (S–O–Sb 137 to 149°)", "O2 and O15": "1 S at 1.41 to 1.42 Å", "O3, O4, O8 and O17": "1 S at 1.42 to 1.43 Å and 1 Sb at 2.80 to 2.94 Å (S–O–Sb 124 to 151°)", "O5, O7, O10, O12, O19 and O20": "1 S at 1.46 to 1.51 Å and 1 Sb at 2.10 to 2.31 Å (S–O–Sb 128 to 150°)", "O11, O14 and O16": "2 S at 1.61 to 1.66 Å (117 to 126° apart)", "O18": "1 S at 1.50 Å and 1 Sb at 2.05 Å (S–O–Sb 144°)", "O21": "1 S at 1.45 Å and 1 Sb at 2.42 Å (S–O–Sb 145°)"}, "lowest_mixture_of_other_formulas": [{"formula": "Sb2(SO4)3", "space_group": "P2_1/c", "share_of_atoms": 0.586, "formation_energy_eV_per_atom": -1.436, "structure_is_from": "OQMD"}, {"formula": "SO3", "space_group": "P2_1/c", "share_of_atoms": 0.414, "formation_energy_eV_per_atom": -1.164, "structure_is_from": "the Materials Project"}], "energy_above_that_mixture_meV_per_atom": -12}, "measured": ["Measured at an unlisted temperature: a = 6.644 Å, b = 9.678 Å, c = 12.390 Å, α = 87.31°, β = 83.12° and γ = 82.29° (Douglade and Mercier, Acta Crystallographica B, 1979; COD 9011208). The relaxed volume is 2.4% smaller. In the measured cell, the relaxed fractional coordinates put every atom within 0.14 Å of its measured place.", "Measured: volume 13.51 Å³/atom (diffraction)."], "notes_on_the_results": {"notes": ["Through its 8 O, each Sb shares corners with 8 S. Through their 4 O, S1 and S5 each share corners with 2 Sb and 1 S (S–O–S 117 to 120°). Through their 4 O, S2 to S4 and S6 each share corners with 3 Sb and 1 S (S–O–S 117 to 126°).", "The strongest bonds, judged by their lengths, form layers, and the shortest contact between those is O–O at 2.90 Å.", "The relaxed crystal is itself among the listed phases, one from the Materials Project, and the Materials Project or the COD lists a sample in its space group.", "No moments survive from a start with parallel spins.", "The band gap is indirect, from the zone-boundary point k = (0.5, 0.5, 0.5) to the zone-boundary point k = (0, 0, 0.5). The least direct gap lies at a point near k = (−0.43, 0.4, 0.22). Here k is in the reciprocal axes of the conventional cell.", "Its band edges weren't searched for again with spin–orbit coupling, so its gap with that may be too wide."]}, "run_times": {"relaxation_and_ground_state": ["The learned potential PET-MAD, first guess at the structure, which DFT may not use (58 atoms): 19 s on 4 vCPUs (Intel Xeon).", "r²SCAN+rVV10 single point, 2 runs (58 atoms): 12 s (8 k-points) and 20 s (12 k-points, spin-polarised) on 16 vCPUs (AMD EPYC).", "r²SCAN+rVV10 relaxation, 2 runs (58 atoms): 41 s (12 k-points, 10 steps) and 49 s (60 k-points, 2 steps) on 16 vCPUs (AMD EPYC).", "r²SCAN+rVV10 single point with band energies, 2 runs (58 atoms, 12 k-points): 47 s (bands at 59 k-points) and 58 s (bands at 87 k-points) on 16 vCPUs (AMD EPYC).", "r²SCAN+rVV10+SOC single point with band energies (58 atoms, 8 k-points, bands at 16 k-points): 66 s on 16 vCPUs (AMD EPYC).", "Together these used 79 vCPU-minutes."]}}